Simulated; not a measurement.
{"formula": "Sr2Pd4GeSi3", "space_group": "P-4m2", "property": "electric field gradients and quadrupole couplings", "method": {"name": "r²SCAN", "program": "our DFT code", "known_error": "In our tests on 74 crystals, 83 quadrupole couplings of various elements lay typically 10% from the measured ones, and within 25% four times in five, though small ones can be far off."}, "notes": ["The gradients are for atoms at rest. Vzz is the tensor's principal value of largest size. A coupling is the size of eQVzz/h, for the isotope's tabulated quadrupole moment Q (Stone, IAEA, INDC(NDS)-0833, 2021). A site's number counts its element's sites in the structure's order."], "caution": "Some of these results are doubtful; see the notes after them.", "structure": {"cell": {"a": 4.329, "c": 10.041}, "sites": [["Sr", "2g", 0, 0.5, 0.2532], ["Pd", "1a", 0, 0, 0], ["Pd", "1b", 0.5, 0.5, 0], ["Pd", "2g", 0, 0.5, 0.63], ["Ge", "1c", 0.5, 0.5, 0.5], ["Si", "1d", 0, 0, 0.5], ["Si", "2g", 0, 0.5, 0.8802]], "relaxed_in": "r²SCAN", "starting_structure": "a calculated one from the Alexandria database"}, "values": {"sites": {"Sr": {"Vzz_1e21_V_per_m2": 1.63, "asymmetry": 0.25, "isotope": "87Sr", "quadrupole_coupling_size_MHz": 12.0, "highest_NQR_line_MHz": 1.99}, "Pd1": {"Vzz_1e21_V_per_m2": 5.15, "asymmetry": 0.0, "isotope": "105Pd", "quadrupole_coupling_size_MHz": 82.2, "highest_NQR_line_MHz": 24.7}, "Pd2": {"Vzz_1e21_V_per_m2": 5.16, "asymmetry": 0.0, "isotope": "105Pd", "quadrupole_coupling_size_MHz": 82.3, "highest_NQR_line_MHz": 24.7}, "Pd3": {"Vzz_1e21_V_per_m2": -2.01, "asymmetry": 0.24, "isotope": "105Pd", "quadrupole_coupling_size_MHz": 32.1, "highest_NQR_line_MHz": 9.52}, "Ge": {"Vzz_1e21_V_per_m2": -10.9, "asymmetry": 0.0, "Vzz_axis": "along c", "isotope": "73Ge", "quadrupole_coupling_size_MHz": 51.8, "highest_NQR_line_MHz": 8.64}, "Si1": {"Vzz_1e21_V_per_m2": -4.13, "asymmetry": 0.0}, "Si2": {"Vzz_1e21_V_per_m2": -0.26, "asymmetry": 0.0}}}, "ground_state": {"method": "r²SCAN", "program": "our DFT code", "energy_above_hull_meV_per_atom": 35, "magnetic_order": "none"}, "notes_on_the_results": {"notes": ["By Löwdin's projections, Ge's p orbital along the axis of Vzz holds 1.08 electrons, and the two across it 0.86 each on average. These counts move charge from anions to cations, so they compare only between sites with like neighbours, and to about 0.03 electron. In our tests such counts followed large changes of a gradient, but not always those of about 10%.", "The gradient at Pd1, Pd2 and Pd3 is what is left of large parts that cancel. In our repeats of gradients over 0.3 × 10²¹ V/m² that passed our other checks, our DFT code's and VASP's sizes differed by over a quarter at 3 of 36 sites of Pd and 12 of 55 of Pt.", "At Sr, Pd1, Pd2, Pd3, Si1 and Si2, a coarser mesh of k-points may change the gradient by up to a quarter, or by 0.04 × 10²¹ V/m² where it is small."]}, "run_times": {"this_property": ["Our DFT code, r²SCAN single point with electric field gradients (10 atoms, 2,048 k-points): 23 s on 16 vCPUs (AMD EPYC).", "Our DFT code, r²SCAN single point with electric field gradients (10 atoms, 968 k-points): 41 s on 4 vCPUs (AMD EPYC).", "Our DFT code, r²SCAN single point (10 atoms, 486 k-points): 41 s on 4 vCPUs (AMD EPYC).", "Together these used 12 vCPU-minutes."]}}